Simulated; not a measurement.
{"formula": "SrLaPd2P2", "space_group": "P-3m1", "property": "electric field gradients and quadrupole couplings", "method": {"name": "r²SCAN", "program": "dft", "known_error": "In our tests on 74 crystals, 83 quadrupole couplings of various elements lay typically 10% from the measured ones, and within 25% four times in five, though small ones can be far off."}, "notes": ["The gradients are for atoms at rest. Vzz is the tensor's principal value of largest size. A coupling is the size of eQVzz/h, for the isotope's tabulated quadrupole moment Q (Stone, IAEA, INDC(NDS)-0833, 2021)."], "caution": "Some of these results are doubtful; see the notes after them.", "values": {"sites": {"Sr": {"Vzz_1e21_V_per_m2": -3.4, "asymmetry": 0.0, "isotope": "87Sr", "quadrupole_coupling_size_MHz": 25.1, "highest_NQR_line_MHz": 4.18}, "La": {"Vzz_1e21_V_per_m2": -2.37, "asymmetry": 0.0, "Vzz_axis": "along c", "isotope": "139La", "quadrupole_coupling_size_MHz": 11.8, "highest_NQR_line_MHz": 2.53}, "Pd": {"Vzz_1e21_V_per_m2": null}, "P": {"Vzz_1e21_V_per_m2": -4.11, "asymmetry": 0.0}}}, "structure": {"cell": {"a": 4.211, "c": 8.437}, "sites": [["Sr", "1a", 0, 0, 0], ["La", "1b", 0, 0, 0.5], ["Pd", "2d", "1/3", "2/3", 0.2543], ["P", "2d", "1/3", "2/3", 0.7382]], "relaxed_in": "r²SCAN", "starting_structure": "a calculated one from the Open Quantum Materials Database"}, "ground_state": {"method": "r²SCAN", "program": "dft", "energy_above_hull_meV_per_atom": 0, "magnetic_order": "none"}, "notes_on_the_results": {"notes": ["In 10²¹ V/m², Vzz comes out as +14.8 (asymmetry 0.00) at Pd. That isn't given as a value, since it's what is left of large parts that cancel, on which our codes have disagreed.", "At Sr and P, a coarser mesh of k-points may change the gradient by up to a quarter, or by 0.04 × 10²¹ V/m² where it is small."]}, "run_times": {"this_property": ["r²SCAN single point with electric field gradients (6 atoms, 3,630 k-points): 15 s on 16 vCPUs (AMD EPYC).", "r²SCAN single point with electric field gradients (6 atoms, 1,800 k-points): 26 s on 4 vCPUs (AMD EPYC).", "Together these used 5.7 vCPU-minutes."]}}